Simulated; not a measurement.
{"formula": "RbK2CuF8", "space_group": "P2/m", "property": "refractive index and optical absorption", "method": {"name": "r²SCAN by independent particles, moved to HSE06's gap, without excitons, local fields, phonons or spin–orbit coupling", "program": "dft", "known_error": "We have no test on magnets, and in our tests on 54 other crystals with direct gaps over 1.2 eV, it missed the refractive index measured below the gap by 3% on average."}, "notes": ["HSE06 can hold up moments and open a false gap in a compound of more than divalent copper that is really a metal.", "The onsets share the error of HSE06's gap. In our tests on 44 magnetic insulators of 3d metals, HSE06 missed the measured gap, mostly an edge of absorption, by 0.7 eV on average, and was usually too wide.", "The remaining notes are on the crystal's structure and ground state.", "r²SCAN can choose the wrong magnetic order, or give one to a crystal that really has none."], "caution": "Some of these results are doubtful; see the notes after them.", "structure": {"cell": {"a": 4.782, "b": 5.432, "c": 7.619, "beta": 106.23}, "sites": [["Rb", "1a", 0, 0, 0], ["K", "2n", 0.3873, 0.5, 0.7032], ["Cu", "1c", 0, 0, 0.5], ["F", "2m", 0.3248, 0, 0.718], ["F", "2n", 0.2003, 0.5, 0.9943], ["F", "4o", 0.1597, 0.2337, 0.3956]], "relaxed_in": "r²SCAN", "starting_structure": "a calculated one from the Alexandria database"}, "values": {"refractive_index_at_long_wavelengths": 1.64, "electronic_permittivity": 2.68, "refractive_index_at_589_nm": 1.71, "refractive_index_at_589_nm_by_polarisation": {"nearly perpendicular to the ab plane": 1.67, "at 7° from b": 1.68, "at 3° from a": 1.77}, "birefringence_at_long_wavelengths": 0.094, "birefringence_at_589_nm": 0.104, "abbe_number": null, "onset_of_direct_absorption_at_1_per_μm_eV": 2.84, "onset_above_band_gap_eV": 0.59, "onset_of_direct_absorption_at_10_per_μm_eV": 3.9, "direct_absorption_at_589_nm_per_μm": 0, "efficiency_of_an_ideal_solar_cell_0.5_μm_thick_by_direct_absorption_percent": 5.3}, "ground_state": {"method": "r²SCAN", "program": "dft", "energy_above_hull_meV_per_atom": 24, "magnetic_order": "antiferromagnetic"}, "notes_on_the_results": {"notes": ["Every transition is moved up by 1.74 eV, which makes the least direct gap 2.27 eV, as in HSE06. That is also its band gap, to within 0.02 eV.", "The transition across r²SCAN's least direct gap is forbidden or nearly so: its Kane energy 2|p|²/m is under 0.01 eV. No transition at that point up to 3.0 eV higher has a mean Kane energy of 1 eV.", "Direct absorption that is under 1 per μm, but can still matter in a thick piece, begins at the least direct gap of 2.27 eV.", "Some polarisation reaches 1 per μm at 2.74 eV, and at 3.30 eV all of them do, a spread of 0.56 eV. The first polarisation lies at 38° from a and the last at 47° from c, 86° apart. In between, the strongest absorption falls back to 0.77 per μm, at 2.98 eV.", "Up to 9 eV, the mean ε₂, smoothed by 0.1 eV, has peaks of 3.7 at 4.2 eV, 2.2 at 4.6 eV, 4.8 at 5.7 eV and 3.9 at 6.1 eV.", "The mean index rises by 0.0751 from 656 to 486 nm, for an Abbe number of 9.4, which doesn't count, since the crystal absorbs at or near those wavelengths.", "Sunlight (AM1.5G) offers 9.8 mA/cm² above the band gap of 2.25 eV, of which a film 500 nm thick on a mirror, with no reflection at its front, absorbs 3.0. With only the radiative loss of a perfect absorber with that gap, a film's efficiency would be 5.3%. That is as uncertain as the absorption near the edge.", "The shift exceeds the gap that it corrects, so the strength of the absorption near the edge is uncertain. Where that absorption is strong, the index is uncertain too, even at long wavelengths. In a magnet one shift for all transitions is crude, and those within an ion's own shell, which colour many such crystals, are missing.", "The remaining notes are on the crystal's structure and ground state.", "The crystal's relaxation began in space group P-1 with 12 atoms in the primitive cell, and ended within 0.03 Å of the higher symmetry of space group P2/m.", "Without a U, the gap in r²SCAN of a compound with moments on an open d shell can be several times too narrow."]}, "run_times": {"this_property": ["HSE06 single point with band energies (24 atoms, 18 k-points, bands at 9 k-points, spin-polarised): 1.7 min on 16 vCPUs (Intel Xeon).", "r²SCAN single point with independent-particle optics (24 atoms, 96 k-points, 24-point k-mesh for the optics, 181 bands, k·p interpolation between the k-points, spin-polarised): 39 s on 16 vCPUs (AMD EPYC).", "r²SCAN single point with independent-particle optics (24 atoms, 96 k-points, 1 k-point for the optics, 32 empty bands, spin-polarised): 67 s on 16 vCPUs (Intel Xeon).", "Together these used 55 vCPU-minutes."]}}